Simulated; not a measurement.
{"formula": "La2Sb", "space_group": "I4/mmm", "property": "surface energy and work function", "of": {"face": "(1 1 0)", "termination": "half a plane of La, with LaSb at 1.63 Å beneath it as cut"}, "method": {"name": "r²SCAN+rVV10 on a slab", "program": "dft", "known_error": "In our r²SCAN tests on four faces of Fe and Ni, work functions were 0.25 to 1.0 eV too low, and Fe's mean surface energy matched measurement; other magnets' are untested."}, "notes": ["The slab was started in the crystal's magnetic order, and no other was tried at the face.", "The surface stress is rough: in our test on one face of a metal, it went from 0.8 to 1.9 N/m with the mesh and the thickness.", "The cut leaves half of one plane on each side, and a face that ends in a whole plane can have very different values.", "The cut breaks 13.4 La–La (3.25 to 4.12 Å) and 13.4 La–Sb (3.36 to 3.40 Å) bonds per nm², for the two new faces together.", "The slab is bare and stoichiometric. A learned potential (PET-OMat) chose its cut and starting positions, from which r²SCAN+rVV10 relaxed it. A reconstruction may have been missed, and no other thickness was tried.", "The values leave out spin–orbit coupling."], "caution": "The crystal's structure or ground state is in some doubt; see the notes after the results.", "structure": {"cell": {"a": 4.602, "c": 18.406}, "sites": [["La", "4c", 0, 0.5, 0], ["La", "4e", 0, 0, 0.1813], ["Sb", "4e", 0, 0, 0.3637]], "relaxed_in": "r²SCAN+rVV10", "starting_structure": "a measured one from the Crystallography Open Database", "slab": {"atoms": 48, "thickness_A": 13.0, "surface_cell": {"a": 6.51, "b": 18.41, "gamma": 90.0}}}, "values": {"surface_energy_J_per_m2": 0.97, "work_function_eV": 3.12, "tensile_surface_stress_averaged_over_directions_N_per_m": 0.7, "outer_atoms_move_out_from_slab_middle_A": {"La": -0.15}}, "ground_state": {"method": "r²SCAN+rVV10", "program": "dft", "energy_above_hull_meV_per_atom": 0, "magnetic_order": "ferromagnetic", "kind_of_order_is_decided_in_this_method": false}, "notes_on_the_results": {"notes": ["Another cut of this face gives 0.98 J/m², as the mean of its two sides.", "The remaining notes are on the crystal's structure and ground state.", "The magnetic order is undecided, since the lowest states are too close to rank with confidence. DFT often gives a metal weak moments that the real one lacks, so this one's may not be real."]}, "run_times": {"this_property": ["The learned potential PET-OMat, first guess at the structure, which DFT may not use (6 atoms): 7 s on 4 vCPUs (Intel Xeon).", "The learned potential PET-OMat, screening and relaxations of candidate slabs, 3 runs (at most 96 atoms): from 23 s (1 face) to 2.0 min (12 faces) on 16 vCPUs, summing to 3.0 min.", "r²SCAN+rVV10 relaxation in a fixed cell, 5 runs (spin-polarised, cell with vacuum): from 74 s (12 atoms, 64 k-points, 4 steps) to 19 min (48 atoms, 12 k-points, 12 steps) on 16 vCPUs (Intel Xeon), summing to 45 min.", "r²SCAN+rVV10 single point, 10 runs (spin-polarised): from 35 s (12 atoms, 144 k-points, cell with vacuum) to 13 min (36 atoms, 36 k-points, cell with vacuum) on 16 vCPUs, summing to 55 min.", "Together these used 27 vCPU-hours.", "These runs were for 5 cuts of its faces together."]}}